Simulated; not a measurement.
{"formula": "MgBeSi2P4", "space_group": "I-4", "property": "point defect", "of": {"defect": "Mg vacancy"}, "method": {"name": "DD-RSH-CAM supercell at one k-point, with the atoms held where r²SCAN left them after a search in PBEsol, and corrected for its size", "program": "VASP 6.6.1, with our DFT code for the band gap and the permittivities, and pydefect 0.10.1 for the correction", "known_error": "This sort of defect wasn't checked systematically, but donors' levels deeper than 0.1 eV were 0.4 eV from measured ones on average, and anion vacancies' 0.2 eV."}, "notes": ["Charges from +4 to −2 were calculated, in a supercell of 48 atoms whose images lie 10.0 Å apart. There, at one mean-value k-point, away from Γ, VASP relaxed 43 defect structures with PBEsol, and then, with r²SCAN, the best at each charge that the defect held. A relaxation stops, often at its first step in the second functional, once it is predicted to gain under 4 meV more in the first or 8 meV in the second, and that gain is counted. One that runs out of steps may have up to 50 meV left. The size correction (after Kumagai and Oba) uses a static permittivity of 10.1 to 10.4 by axis.", "The remaining notes are on the crystal's structure and ground state.", "The gap in r²SCAN is typically 20 to 30% too narrow, by our tests."], "caution": "Some of these results are doubtful; see the notes after them.", "values": {"host_band_gap_eV": 2.09, "stable_charges": [4, 3, 2, 0, -1, -2], "further_charges_may_be_stable": true, "transition_levels": [{"charges": "+4/+3", "above_valence_band_eV": 0.36, "below_conduction_band_eV": 1.73}, {"charges": "+3/+2", "above_valence_band_eV": 0.44, "below_conduction_band_eV": 1.65}, {"charges": "+2/0", "above_valence_band_eV": 0.81, "below_conduction_band_eV": 1.28}, {"charges": "0/-1", "above_valence_band_eV": 0.81, "below_conduction_band_eV": 1.28}, {"charges": "-1/-2", "above_valence_band_eV": 1.3, "below_conduction_band_eV": 0.79}]}, "structure": {"cell": {"a": 5.368, "c": 10.417}, "sites": [["Mg", "2a", 0, 0, 0], ["Be", "2c", 0, 0.5, 0.25], ["Si", "2b", 0, 0, 0.5], ["Si", "2d", 0, 0.5, 0.75], ["P", "8g", 0.2288, 0.2354, 0.3657]], "relaxed_in": "r²SCAN", "starting_structure": "a calculated one from the Open Quantum Materials Database"}, "ground_state": {"method": "r²SCAN", "program": "our DFT code", "energy_above_hull_meV_per_atom": 54, "magnetic_order": "none"}, "notes_on_the_results": {"notes": ["VASP then ran DD-RSH-CAM on eight of the defect's structures and on the perfect cell, with the atoms held. Those are the states that were stable in r²SCAN or might become so, and the hybrid hasn't tested any other charge. The valence-band top is the perfect cell's highest level, moved by r²SCAN's step from its k-point to the true top, and the gap of 2.1 eV is DD-RSH-CAM's by our DFT code. DD-RSH-CAM's share of exact exchange falls from 100% at short range to 12% at long range, which is the inverse of the crystal's electronic permittivity, and is half way between at 0.4 Å.", "As the Fermi level rises through the gap, the defect's charge goes from +4 to +3, then +2, then 0, then −1, then −2. (+4/+3) lies 0.36 eV above the valence-band top and 1.73 eV below the conduction-band bottom. (+3/+2) lies 0.44 eV above the valence-band top and 1.65 eV below the conduction-band bottom. (+2/0) lies 0.81 eV above the valence-band top and 1.28 eV below the conduction-band bottom. It takes more than one electron at once (negative U), and there the charge +1 lies 0.17 eV higher. (0/−1) lies 0.81 eV above the valence-band top and 1.28 eV below the conduction-band bottom. (−1/−2) lies 1.30 eV above the valence-band top and 0.79 eV below the conduction-band bottom.", "Counting from the valence-band top, the study from r²SCAN's energies, in HSE06's gap of 2.0 eV, has (+4/+3) at 0.24 eV; (+3/+2) at 0.35 eV; (+2/−1) at 0.72 eV; (−1/−2) at 1.28 eV. That puts (+4/+3) 1.73 eV, (+3/+2) 1.62 eV, (+2/−1) 1.26 eV and (−1/−2) 0.69 eV below HSE06's conduction-band bottom.", "At a charge of −2, its 4 nearest P (at first 2.47 Å away) move about 0.2 Å inwards. At a charge of −1, with one unpaired electron and 55% of the atoms' spin on one P, its 4 nearest P (at first 2.47 Å away) move about 0.2 Å inwards. At a charge of 0, one P atom nearby moves 1.1 Å towards the site, and then has 2 Si at 2.36 to 2.39 Å and 1 P at 2.43 Å, while one other P atom moves 0.6 Å. At a charge of +2, one P atom nearby moves 2.5 Å, into the empty site, and then has 3 P at 2.26 to 2.29 Å. At a charge of +3, with one unpaired electron and 50% of the atoms' spin on one Si, one P atom nearby moves 2.4 Å, into the empty site, and then has 3 P at 2.28 Å.", "At a charge of +4 at least one starting structure didn't settle, or rearranged the whole cell, and is left out. At a charge of 0 or above, the vacancy's holes can bond the anions around it in many ways. So further starting structures brought those anions together, or moved one towards the empty site. The most promising new structures, if any, were also relaxed in r²SCAN, and count where it finds them clearly lower. A still lower one isn't ruled out.", "At a charge of +2 and +3 it has in effect become P on Mg's site beside a vacancy of P. No barrier to that change was calculated, so a plain vacancy may persist, with other levels. Only the nearest neighbours are listed, so longer bonds may be left out.", "The study in r²SCAN has these doubts, which the hybrid hasn't tested. With the Fermi level at the conduction-band bottom, Be on Mg's site and a distant vacancy of Be together cost 0.7 eV less, so there this vacancy may turn into such a pair.", "The charge +3 is stable by only 0.04 eV, which is within this method's error, so it may not be stable at all."]}, "run_times": {"this_property": ["Our DFT code, r²SCAN DFPT permittivity and Born charges with their ground state (8 atoms, 5×5×5 k-mesh, further k-points of its own for the field's response): 12 s on 16 vCPUs (AMD EPYC).", "Our DFT code, RPA@r²SCAN dielectric matrix at one q-point with its ground state (8 atoms, 4 k-points, 626 empty bands, 150 eV screening cutoff): 9 s on 16 vCPUs (Intel Xeon).", "Our DFT code, DD-RSH-CAM single point (8 atoms, 75 k-points): 24 s on 16 vCPUs (AMD EPYC).", "Our DFT code, DD-RSH-CAM's screened stand-in single point with band energies (8 atoms, 75 k-points, bands at 4 k-points): 58 s on 16 vCPUs (Intel Xeon).", "Our DFT code, r²SCAN single point (8 atoms, 75 k-points): 4 s on 4 vCPUs (Intel Xeon 6975P-C).", "Our DFT code, HSE06 single point with band energies (8 atoms, 75 k-points, bands at 4 k-points): 44 s on 16 vCPUs (Intel Xeon).", "Our DFT code, r²SCAN single point with band energies (8 atoms, 128 k-points, bands at 4 k-points): 4 s on 4 vCPUs (AMD EPYC 9R45).", "Our DFT code, r²SCAN DFPT Γ-point phonons, permittivity and Born charges with their ground state (8 atoms, 5×5×5 k-mesh, further k-points of its own for the field's response): 52 s on 4 vCPUs (Intel Xeon 6975P-C).", "pydefect, finite-size charge corrections, 55 runs: 2 to 4 s each on 4 vCPUs, summing to 2.2 min.", "Its runs, timed or not, include those on the perfect crystal, and the semilocal search for the defect's structures."]}}